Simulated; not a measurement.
{"formula": "Ru2RhPt6", "space_group": "C2/m", "property": "Bader charges", "method": {"name": "r²SCAN, with Bader's analysis of the density", "program": "our DFT code", "known_error": "In our tests on over 100 crystals, our DFT code's and VASP's mean charges of an element differed by 0.01 e in the median, and by about 0.3 e at most, in perchlorates, where our DFT code's match a calculation with all the electrons."}, "notes": ["A Bader charge is not an oxidation state: in a salt it's usually smaller, and in an alloy it also counts how the atoms share the space.", "Our own script averages the atoms' charges, and gives any maximum of the density on a bond between two like atoms of a non-metal or metalloid to those atoms.", "Electrons between the atoms, as in an electride, count as an atom's unless the density has a maximum there.", "The values leave out spin–orbit coupling."], "structure": {"cell": {"a": 14.26, "b": 2.755, "c": 8.242, "beta": 124.99}, "sites": [["Ru", "4i", 0.3277, 0, 0.6572], ["Rh", "2a", 0, 0, 0], ["Pt", "4i", 0.0039, 0, 0.3297], ["Pt", "4i", 0.3314, 0, 0.3355], ["Pt", "4i", 0.3354, 0, 0.9961]], "relaxed_in": "r²SCAN", "starting_structure": "a calculated one from the Alexandria database"}, "values": {"mean_charges_e": {"Ru": 0.35, "Rh": 0.1, "Pt": -0.13}, "mean_basin_volumes_Å3": {"Ru": 13.2, "Rh": 13.8, "Pt": 15.4}}, "ground_state": {"method": "r²SCAN", "program": "our DFT code", "energy_above_hull_meV_per_atom": 39, "magnetic_order": "none"}, "run_times": {"this_property": ["Our DFT code, r²SCAN single point with Bader charges (9 atoms, 648 k-points): 15 s on 16 vCPUs (AMD EPYC)."]}}